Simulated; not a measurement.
{"formula": "CrFe5", "space_group": "C2/m", "property": "plasma frequency and Fermi velocity", "method": {"name": "r²SCAN", "program": "The DFT code and BoltzTraP2 26.3.1", "known_error": "In our tests on 28 metals, its plasma frequencies missed the measured ones by 13% in the median and were mostly too high, most of all in the magnets Fe and FeSn, at 1.7 and 2.6 times the measured."}, "notes": ["BoltzTraP2 interpolated the bands from 2153 irreducible k-points. The sums over the Fermi surface are at 300 K, without spin–orbit coupling. The plasma frequency is Drude's, unscreened. All electrons are taken to have one mean free path λ, which isn't calculated. Correlations that make electrons heavier are left out.", "These are the figures of the magnetic order that is given, and can change much with that order.", "The remaining notes are on the crystal's structure and ground state.", "r²SCAN puts the magnetic metals Cr, Fe and Co too low in energy beside many of their compounds, so one that has been made can seem unstable, most of all where that element is among its competing phases.", "r²SCAN can give a metal moments that are too large, or that the real one lacks, and can choose the wrong order."], "values": {"plasma_frequency_eV": 4.35, "rms_fermi_velocity_1e5_m_per_s": 3.99, "resistivity_times_mean_free_path_1e-16_ohm_m2": 11.4, "lowest_plasma_frequency_eV": 3.89, "highest_plasma_frequency_eV": 4.67, "resistivity_times_mean_free_path_along_best_axis_1e-16_ohm_m2": 10.1, "resistivity_times_mean_free_path_along_worst_axis_1e-16_ohm_m2": 13.7, "spin_polarisation_of_current_percent": 23}, "structure": {"cell": {"a": 9.052, "b": 2.899, "c": 5.717, "beta": 108.61}, "sites": [["Cr", "2a", 0, 0, 0], ["Fe", "2c", 0, 0, 0.5], ["Fe", "4i", 0.3311, 0, 0.1689], ["Fe", "4i", 0.3335, 0, 0.6628]], "relaxed_in": "r²SCAN", "starting_structure": "a calculated one from the Alexandria database"}, "ground_state": {"method": "r²SCAN", "program": "dft", "energy_above_hull_meV_per_atom": 51, "magnetic_order": "ferrimagnetic"}, "notes_on_the_results": {"notes": ["The plasma frequency is 4.67 eV along c, 4.44 along b and 3.89 normal to the bc plane, with a root mean square of 4.35.", "The resistivity times λ is 10.1 × 10⁻¹⁶ Ω m² at 2° from c, 11.1 along b and 13.7 at 2° from the normal to the bc plane, with a harmonic mean of 11.4.", "The mean plasma frequency is 3.41 eV for the majority spin and 2.69 eV for the minority spin, which add in squares. In these sums the two spins have 0.21 and 0.32 states per eV and atom, with root-mean-square velocities of 4.97 and 3.19 × 10⁵ m/s. With one relaxation time, the current's spin polarisation is 23%, in favour of the majority spin.", "The remaining notes are on the crystal's structure and ground state.", "The crystal's relaxation began in space group Cm with 6 atoms in the primitive cell, and ended within 0.03 Å of the higher symmetry of space group C2/m."]}, "run_times": {"this_property": ["r²SCAN single point with band energies, 9 runs (6 atoms, 1,152 k-points, spin-polarised): from 16 s (bands at 305 k-points) to 32 s (bands at 538 k-points) on 16 vCPUs, summing to 3.1 min.", "BoltzTraP2, band interpolation and Boltzmann transport, 3 runs (6 atoms, 12 bands): from 8 s (305 irreducible k-points) to 25 s (2,153 irreducible k-points) on 4 vCPUs (Intel Xeon), summing to 43 s.", "Together these used 53 vCPU-minutes."]}}